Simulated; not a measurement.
{"formula": "V2CoRhGe2", "space_group": "Pm", "property": "effective masses", "method": {"name": "r²SCAN without spin–orbit coupling or phonons, as the bare bands' conductivity masses, averaged over each edge's carriers at 300 K", "program": "The DFT code and BoltzTraP2 26.3.1", "known_error": "We have no test on the edges of a gap that may lie between d levels, whose masses depend strongly on the functional."}, "notes": ["A carrier's mass is the harmonic mean over directions.", "The distance to the next band is the least at one k-point, among the states within 0.1 eV of the edge.", "The remaining notes are on the crystal's structure and ground state.", "r²SCAN puts the magnetic metals Cr, Fe and Co too low in energy beside many of their compounds, so one that has been made can seem unstable, most of all where that element is among its competing phases.", "In an intermetallic compound, boride, carbide or silicide of a transition metal, the gap in r²SCAN can be too wide as well as too narrow."], "caution": "Some of these results are doubtful; see the notes after them.", "structure": {"cell": {"a": 6.893, "b": 3.957, "c": 13.185, "beta": 99.64}, "sites": [["V", "1a", 0, 0, 0], ["V", "1a", 0.2397, 0, 0.7494], ["V", "1a", 0.4867, 0, 0.4854], ["V", "1a", 0.7526, 0, 0.2478], ["V", "1b", 0.2335, 0.5, 0.2458], ["V", "1b", 0.4777, 0.5, 0.9927], ["V", "1b", 0.7378, 0.5, 0.7443], ["V", "1b", 0.9878, 0.5, 0.4855], ["Co", "1a", 0.055, 0, 0.1846], ["Co", "1a", 0.2983, 0, 0.9332], ["Co", "1a", 0.8037, 0, 0.4268], ["Co", "1b", 0.2998, 0.5, 0.4257], ["Rh", "1a", 0.5494, 0, 0.6791], ["Rh", "1b", 0.0508, 0.5, 0.6807], ["Rh", "1b", 0.5537, 0.5, 0.1825], ["Rh", "1b", 0.8023, 0.5, 0.9341], ["Ge", "1a", 0.1169, 0, 0.3683], ["Ge", "1a", 0.3556, 0, 0.1178], ["Ge", "1a", 0.6028, 0, 0.8714], ["Ge", "1a", 0.8604, 0, 0.6076], ["Ge", "1b", 0.122, 0.5, 0.8728], ["Ge", "1b", 0.3583, 0.5, 0.6071], ["Ge", "1b", 0.6167, 0.5, 0.3727], ["Ge", "1b", 0.8774, 0.5, 0.1245]], "relaxed_in": "r²SCAN", "starting_structure": "a calculated one from the Open Quantum Materials Database"}, "values": {"electron_mass_mₑ": 0.48, "electron_masses_by_direction_mₑ": {"at 23° from [101]": 0.49, "across that direction": 0.48}, "electron_density_of_states_mass_mₑ": 1.0, "effective_density_of_conduction_states_at_300_K_per_cm3": 2.5e+19, "conduction_bottom_at": "Γ", "distance_to_the_next_conduction_band_eV": 0.0, "hole_mass_mₑ": 2.1, "hole_masses_by_direction_mₑ": {"along b": 1.5, "at 4° from a": 1.9, "at 4° from the normal to the ab plane": 4.1}, "hole_density_of_states_mass_mₑ": 2.8, "effective_density_of_valence_states_at_300_K_per_cm3": 1.2e+20, "valence_top_at": "Γ", "distance_to_the_next_valence_band_eV": 0.01}, "ground_state": {"method": "r²SCAN", "program": "dft", "energy_above_hull_meV_per_atom": 38, "magnetic_order": "none"}, "notes_on_the_results": {"notes": ["The gap of these bands, 0.61 eV, is well under HSE06's with spin–orbit coupling, 1.29, but HSE06 can overstate the gaps of such compounds, so either may be the nearer."]}, "run_times": {"this_property": ["r²SCAN single point with band energies, 6 runs (24 atoms, 70 k-points): from 37 s (bands at 50 k-points) to 2.6 min (bands at 320 k-points) on 16 vCPUs (AMD EPYC), summing to 11 min.", "BoltzTraP2, band interpolation and Boltzmann transport (24 atoms, 14 bands, 680 irreducible k-points): 32 s on 4 vCPUs (AMD EPYC).", "Together these used 3.0 vCPU-hours."]}}